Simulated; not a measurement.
{"formula": "LiPd", "space_group": "P-6m2", "property": "Raman spectrum", "method": {"name": "harmonic modes at Γ, from force constants by perturbation theory in r²SCAN", "program": "The DFT code, with our own scripts for the modes and their symmetries", "known_error": "In our tests on 8 metals, half of 23 measured Raman lines were met within 2.1%, but three were 13 to 15% off."}, "notes": ["The lines' areas aren't calculated.", "The k-points can move a metal's low modes far: in our tests a denser mesh raised one by half in one metal, and made a large imaginary one real in another."], "caution": "Some of these results are doubtful; see the notes after them.", "values": {"lines_allowed_by_symmetry": 1, "strongest_line_cm-1": 189, "strongest_line_percent_of_area": null, "strongest_line_efficiency_1e-9_per_cm_per_sr": null, "total_efficiency_1e-9_per_cm_per_sr": null, "lines": [{"frequency_cm-1": 189, "symmetry": "E′", "kinetic_energy_and_motion": "Li 94%"}], "optical_modes_by_where_symmetry_allows_them": {"infrared": "A2″", "Raman and infrared": "E′"}}, "structure": {"cell": {"a": 2.772, "c": 4.123}, "sites": [["Li", "1a", 0, 0, 0], ["Pd", "1d", "1/3", "2/3", 0.5]], "relaxed_in": "r²SCAN", "starting_structure": "a measured one from the Crystallography Open Database"}, "ground_state": {"method": "r²SCAN", "program": "dft", "energy_above_hull_meV_per_atom": 0, "magnetic_order": "none"}, "notes_on_the_results": {"notes": ["In r²SCAN the crystal has no gap, so any laser would be in resonance.", "A separate calculation of its harmonic spectrum, by frozen waves, found no imaginary mode at its own wavevectors."]}, "run_times": {"this_property": ["r²SCAN DFPT Γ-point phonons with their ground state (2 atoms, 9,216 k-points): 74 s on 16 vCPUs (Intel Xeon)."]}}